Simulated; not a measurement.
{"formula": "C9H6BrNO", "space_group": "P2_1/c", "property": "spin–orbit splittings at the band edges", "method": {"name": "r²SCAN with spin–orbit coupling", "program": "dft", "known_error": "In our tests on 11 semiconductors with no atom heavier than tellurium, r²SCAN's split-off energies were typically 5% under the measured ones (in Carrier and Wei, arXiv:cond-mat/0403409), while its gaps are usually too narrow, and its spin splittings have had only one test against measurement (Sakano et al., arXiv:1205.3005)."}, "notes": ["The bands, and so the gap, were made self-consistent with spin–orbit coupling, with no atom moved.", "The crystal has an inversion, which with time reversal keeps every level twofold, so no band's spins are split.", "Coordinates of k are in the reciprocal axes of the conventional cell.", "The remaining notes are on the crystal's structure and ground state.", "In a crystal of molecules, the gap in r²SCAN+rVV10 was typically 35 to 45% narrower than by G₀W₀ in our tests."], "structure": {"cell": {"a": 10.287, "b": 13.04, "c": 5.845, "beta": 95.95}, "sites": [["C", "4e", 0.0372, 0.1196, 0.4104], ["C", "4e", 0.0732, 0.1505, 0.6374], ["C", "4e", 0.099, 0.6229, 0.1817], ["C", "4e", 0.134, 0.0875, 0.2753], ["C", "4e", 0.2036, 0.1519, 0.7253], ["C", "4e", 0.2124, 0.641, 0.0855], ["C", "4e", 0.2647, 0.0882, 0.362], ["C", "4e", 0.2982, 0.1213, 0.5862], ["C", "4e", 0.3101, 0.6332, 0.2723], ["H", "4e", -0.0007, 0.1742, 0.7457], ["H", "4e", 0.107, 0.0605, 0.102], ["H", "4e", 0.2316, 0.1778, 0.8994], ["H", "4e", 0.2251, 0.6549, 0.9073], ["H", "4e", 0.3386, 0.0615, 0.2568], ["H", "4e", 0.4145, 0.6418, 0.2722], ["O", "4e", 0.1269, 0.6066, 0.4102], ["N", "4e", 0.2623, 0.6127, 0.4666], ["Br", "4e", 0.4758, 0.1234, 0.7111]], "relaxed_in": "r²SCAN+rVV10", "starting_structure": "a measured one from the Crystallography Open Database"}, "values": {"r²SCAN_gap_without_the_coupling_eV": 3.25, "r²SCAN_gap_with_the_coupling_eV": 3.25, "valence_top_at": "near k = (0.5, 0.21, 0)", "conduction_bottom_at": "near k = (0.27, 0.11, 0.15)", "valence_spin_splitting_meV": 0, "valence_spin_splitting_coefficient_α_eV_Å": 0, "conduction_spin_splitting_meV": 0, "conduction_spin_splitting_coefficient_α_eV_Å": 0}, "ground_state": {"method": "r²SCAN+rVV10", "program": "dft", "energy_above_hull_meV_per_atom": 389, "magnetic_order": "none"}, "notes_on_the_results": {"notes": ["Without the coupling, neither edge is a threefold level that lies clear of the other bands, so no split-off energy is given.", "The remaining notes are on the crystal's structure and ground state.", "Its volume ends 10% smaller and its cell's b ends 7% shorter than in the measured structure from which it began. The calculation leaves out thermal and zero-point expansion."]}, "run_times": {"this_property": ["r²SCAN single point, 2 runs (72 atoms): 10 s (63 k-points) and 13 s (16 k-points) on 16 vCPUs.", "r²SCAN single point with band energies, 3 runs (72 atoms, 16 k-points): from 8 s (bands at 15 k-points) to 1.8 min (bands at 47 k-points) on 16 vCPUs, summing to 2.5 min.", "r²SCAN+SOC single point with band energies (72 atoms, 16 k-points, with a search for the band edges over many further k-points): 65 s on 16 vCPUs (Intel Xeon).", "Together these used 63 vCPU-minutes."]}}